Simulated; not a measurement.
{"formula": "Zr3Ru2Cu", "space_group": "P4/mmm", "property": "plasma frequency and Fermi velocity", "method": {"name": "r²SCAN", "program": "The DFT code and BoltzTraP2 26.3.1", "known_error": "In our tests on 28 metals, its plasma frequencies missed the measured ones by 13% in the median and were mostly too high, most of all in the magnets Fe and FeSn, at 1.7 and 2.6 times the measured."}, "notes": ["BoltzTraP2 interpolated the bands from 462 irreducible k-points. The sums over the Fermi surface are at 300 K, without spin–orbit coupling. The plasma frequency is Drude's, unscreened. All electrons are taken to have one mean free path λ, which isn't calculated. Correlations that make electrons heavier are left out."], "values": {"plasma_frequency_eV": 4.04, "rms_fermi_velocity_1e5_m_per_s": 4.47, "resistivity_times_mean_free_path_1e-16_ohm_m2": 15.1, "lowest_plasma_frequency_eV": 2.98, "highest_plasma_frequency_eV": 4.48, "resistivity_times_mean_free_path_along_best_axis_1e-16_ohm_m2": 12.3, "resistivity_times_mean_free_path_along_worst_axis_1e-16_ohm_m2": 27.7}, "structure": {"cell": {"a": 3.244, "c": 9.87}, "sites": [["Zr", "1a", 0, 0, 0], ["Zr", "2g", 0, 0, 0.3319], ["Ru", "2h", 0.5, 0.5, 0.1668], ["Cu", "1d", 0.5, 0.5, 0.5]], "relaxed_in": "r²SCAN", "starting_structure": "a calculated one from the Alexandria database"}, "ground_state": {"method": "r²SCAN", "program": "dft", "energy_above_hull_meV_per_atom": 26, "magnetic_order": "none"}, "notes_on_the_results": {"notes": ["The plasma frequency is 4.48 eV in the ab plane and 2.98 along c, with a root mean square of 4.04. On their own k-mesh, these sums have 0.54 states per eV and atom at the Fermi level.", "The resistivity times λ is 12.3 × 10⁻¹⁶ Ω m² in the ab plane and 27.7 along c, with a harmonic mean of 15.1."]}, "run_times": {"this_property": ["r²SCAN single point with band energies, 4 runs (6 atoms, 432 k-points): from 10 s (bands at 84 k-points) to 25 s (bands at 320 k-points) on 4 vCPUs (AMD EPYC), summing to 75 s.", "r²SCAN single point with band energies (6 atoms, 432 k-points, bands at 462 k-points): 10 s on 16 vCPUs (AMD EPYC).", "BoltzTraP2, band interpolation and Boltzmann transport, 3 runs (6 atoms, 7 bands): from 5 s (84 irreducible k-points) to 6 s (462 irreducible k-points) on 4 vCPUs (AMD EPYC), summing to 16 s.", "Together these used 8.7 vCPU-minutes."]}}